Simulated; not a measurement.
{"formula": "Ag3SbS4", "space_group": "Pmn2_1", "property": "infrared spectrum", "method": {"name": "r²SCAN, from the harmonic vibrations at Γ and the Born charges", "program": "dft", "known_error": "In our tests of r²SCAN on 200 measured infrared and Raman lines of 41 crystals, half of the frequencies were within 1.6% and nine in ten within 7%, soft ones worst, but no intensity was compared with a measurement."}, "notes": ["By symmetry, the optical modes are 10A2, seen in Raman spectra alone; and 13A1 + 9B1 + 13B2, seen in both Raman and infrared spectra.", "Only a few kinds of bond are examined in naming a mode's motion, so it may also stretch others.", "The lines are at their harmonic, transverse frequencies. Stability away from Γ wasn't calculated. Intensities are areas, averaged over directions and for a mole of the formula as it's written. A relative one has the largest as 100, and is null where symmetry forbids the line. Brackets give the direction of the field that is absorbed. Only the main shares of the kinetic energy are given.", "The values leave out spin–orbit coupling.", "The remaining notes are on the crystal's structure and ground state.", "r²SCAN puts Cu's and Ag's filled d levels too high, so such a compound's gap is typically 0.6 to 1.1 eV too narrow, and can close."], "caution": "Some of these results are doubtful; see the notes after them.", "values": {"infrared_active_lines": 35, "strongest_line_cm-1": 335, "its_intensity_km_per_mol": 359, "total_intensity_km_per_mol": 1484, "highest_polar_longitudinal_frequency_cm-1": 364, "lines": [{"frequency_cm-1": 25, "symmetry": "A2", "relative_intensity": null, "raman_active": true, "kinetic_energy": "Ag 85%"}, {"frequency_cm-1": 26, "symmetry": "B1 (∥ a)", "relative_intensity": 0, "raman_active": true, "kinetic_energy": "Ag 87%"}, {"frequency_cm-1": 29, "symmetry": "A1 (∥ c)", "relative_intensity": 0, "raman_active": true, "kinetic_energy": "Ag 84%"}, {"frequency_cm-1": 29, "symmetry": "A2", "relative_intensity": null, "raman_active": true, "kinetic_energy": "Ag 75%, S 15%"}, {"frequency_cm-1": 34, "symmetry": "B2 (∥ b)", "relative_intensity": 0, "raman_active": true, "kinetic_energy": "Ag 89%"}, {"frequency_cm-1": 38, "symmetry": "A1 (∥ c)", "relative_intensity": 0, "raman_active": true, "kinetic_energy": "Ag 87%"}, {"frequency_cm-1": 42, "symmetry": "A2", "relative_intensity": null, "raman_active": true, "kinetic_energy": "Ag 91%"}, {"frequency_cm-1": 43, "symmetry": "B1 (∥ a)", "relative_intensity": 0, "raman_active": true, "kinetic_energy": "Ag 89%"}, {"frequency_cm-1": 53, "symmetry": "B2 (∥ b)", "relative_intensity": 0, "raman_active": true, "kinetic_energy": "Ag 65%, Sb 23%"}, {"frequency_cm-1": 57, "symmetry": "B2 (∥ b)", "relative_intensity": 0, "raman_active": true, "kinetic_energy": "Ag 82%"}, {"frequency_cm-1": 58, "symmetry": "A1 (∥ c)", "relative_intensity": 0, "raman_active": true, "kinetic_energy": "Ag 74%, Sb 20%"}, {"frequency_cm-1": 58, "symmetry": "A2", "relative_intensity": null, "raman_active": true, "kinetic_energy": "Ag 75%, Sb 15%"}, {"frequency_cm-1": 60, "symmetry": "B1 (∥ a)", "relative_intensity": 0, "raman_active": true, "kinetic_energy": "Ag 74%, Sb 19%"}, {"frequency_cm-1": 62, "symmetry": "A1 (∥ c)", "relative_intensity": 0, "raman_active": true, "kinetic_energy": "Ag 68%, Sb 24%"}, {"frequency_cm-1": 81, "symmetry": "B2 (∥ b)", "relative_intensity": 0, "raman_active": true, "kinetic_energy": "Ag 99%"}, {"frequency_cm-1": 99, "symmetry": "B1 (∥ a)", "relative_intensity": 8, "raman_active": true, "kinetic_energy": "Ag 62%, Sb 26%"}, {"frequency_cm-1": 99, "symmetry": "A2", "relative_intensity": null, "raman_active": true, "kinetic_energy": "Sb 46%, Ag 37%, S 17%"}, {"frequency_cm-1": 99, "symmetry": "B2 (∥ b)", "relative_intensity": 9, "raman_active": true, "kinetic_energy": "Ag 45%, Sb 38%, S 17%"}, {"frequency_cm-1": 107, "symmetry": "A1 (∥ c)", "relative_intensity": 4, "raman_active": true, "kinetic_energy": "Ag 47%, Sb 39%"}, {"frequency_cm-1": 118, "symmetry": "A1 (∥ c)", "relative_intensity": 1, "raman_active": true, "kinetic_energy": "Ag 52%, Sb 37%"}, {"frequency_cm-1": 120, "symmetry": "B2 (∥ b)", "relative_intensity": 0, "raman_active": true, "kinetic_energy": "Sb 49%, Ag 35%, S 16%"}, {"frequency_cm-1": 177, "symmetry": "A2", "relative_intensity": null, "raman_active": true, "kinetic_energy": "S 86%", "motion": "stretches Ag–S"}, {"frequency_cm-1": 187, "symmetry": "A1 (∥ c)", "relative_intensity": 0, "raman_active": true, "kinetic_energy": "S 88%", "motion": "stretches Ag–S"}, {"frequency_cm-1": 192, "symmetry": "B1 (∥ a)", "relative_intensity": 21, "raman_active": true, "kinetic_energy": "S 83%", "motion": "stretches Ag–S"}, {"frequency_cm-1": 193, "symmetry": "A2", "relative_intensity": null, "raman_active": true, "kinetic_energy": "S 92%", "motion": "stretches Ag–S"}, {"frequency_cm-1": 197, "symmetry": "B2 (∥ b)", "relative_intensity": 17, "raman_active": true, "kinetic_energy": "S 82%", "motion": "stretches Ag–S"}, {"frequency_cm-1": 204, "symmetry": "B1 (∥ a)", "relative_intensity": 13, "raman_active": true, "kinetic_energy": "S 88%", "motion": "stretches Ag–S"}, {"frequency_cm-1": 207, "symmetry": "A1 (∥ c)", "relative_intensity": 45, "raman_active": true, "kinetic_energy": "S 84%", "motion": "stretches Ag–S"}, {"frequency_cm-1": 209, "symmetry": "B2 (∥ b)", "relative_intensity": 15, "raman_active": true, "kinetic_energy": "S 90%", "motion": "stretches Ag–S"}, {"frequency_cm-1": 215, "symmetry": "B1 (∥ a)", "relative_intensity": 0, "raman_active": true, "kinetic_energy": "S 100%", "motion": "stretches Ag–S"}, {"frequency_cm-1": 220, "symmetry": "B2 (∥ b)", "relative_intensity": 0, "raman_active": true, "kinetic_energy": "S 93%", "motion": "stretches Ag–S"}, {"frequency_cm-1": 222, "symmetry": "A1 (∥ c)", "relative_intensity": 3, "raman_active": true, "kinetic_energy": "S 96%", "motion": "stretches Ag–S"}, {"frequency_cm-1": 225, "symmetry": "A2", "relative_intensity": null, "raman_active": true, "kinetic_energy": "S 91%", "motion": "stretches Ag–S"}, {"frequency_cm-1": 232, "symmetry": "A1 (∥ c)", "relative_intensity": 5, "raman_active": true, "kinetic_energy": "S 90%", "motion": "stretches Ag–S"}, {"frequency_cm-1": 238, "symmetry": "B2 (∥ b)", "relative_intensity": 2, "raman_active": true, "kinetic_energy": "S 95%", "motion": "stretches Ag–S"}, {"frequency_cm-1": 239, "symmetry": "A2", "relative_intensity": null, "raman_active": true, "kinetic_energy": "S 91%", "motion": "stretches Ag–S"}, {"frequency_cm-1": 241, "symmetry": "B1 (∥ a)", "relative_intensity": 2, "raman_active": true, "kinetic_energy": "S 88%", "motion": "stretches Ag–S"}, {"frequency_cm-1": 327, "symmetry": "B2 (∥ b)", "relative_intensity": 0, "raman_active": true, "kinetic_energy": "S 100%", "motion": "stretches Sb–S"}, {"frequency_cm-1": 329, "symmetry": "A1 (∥ c)", "relative_intensity": 0, "raman_active": true, "kinetic_energy": "S 100%", "motion": "stretches Sb–S"}, {"frequency_cm-1": 335, "symmetry": "B1 (∥ a)", "relative_intensity": 100, "raman_active": true, "kinetic_energy": "S 77%, Sb 23%", "motion": "stretches Sb–S"}, {"frequency_cm-1": 342, "symmetry": "A2", "relative_intensity": null, "raman_active": true, "kinetic_energy": "S 76%, Sb 24%", "motion": "stretches Sb–S"}, {"frequency_cm-1": 344, "symmetry": "A1 (∥ c)", "relative_intensity": 2, "raman_active": true, "kinetic_energy": "S 77%, Sb 23%", "motion": "stretches Sb–S"}, {"frequency_cm-1": 349, "symmetry": "A1 (∥ c)", "relative_intensity": 84, "raman_active": true, "kinetic_energy": "S 79%, Sb 21%", "motion": "stretches Sb–S"}, {"frequency_cm-1": 349, "symmetry": "B2 (∥ b)", "relative_intensity": 70, "raman_active": true, "kinetic_energy": "S 77%, Sb 23%", "motion": "stretches Sb–S"}, {"frequency_cm-1": 353, "symmetry": "B2 (∥ b)", "relative_intensity": 8, "raman_active": true, "kinetic_energy": "S 76%, Sb 24%", "motion": "stretches Sb–S"}]}, "structure": {"cell": {"a": 8.063, "b": 7.106, "c": 6.762}, "sites": [["Ag", "2a", 0, 0.1532, 0], ["Ag", "4b", 0.2424, 0.3209, 0.4792], ["Sb", "2a", 0, 0.8233, 0.4928], ["S", "2a", 0, 0.1339, 0.6206], ["S", "2a", 0, 0.8206, 0.1428], ["S", "4b", 0.2404, 0.6618, 0.6065]], "relaxed_in": "r²SCAN", "starting_structure": "a calculated one from the Open Quantum Materials Database"}, "ground_state": {"method": "r²SCAN", "program": "dft", "energy_above_hull_meV_per_atom": 9, "magnetic_order": "none"}, "notes_on_the_results": {"notes": ["The second strongest line, at 349 cm⁻¹, is 84% as strong as the strongest, so a small error could make them change places.", "The Born charges, as means over directions and each element's atoms, are 1.14 for Ag, 3.07 for Sb and −1.62 for S. A line's dipole needn't follow from the mean Born charges, since their principal values run from −2.70 to −0.95 for S."]}, "run_times": {"this_property": ["r²SCAN DFPT Γ-point phonons, permittivity and Born charges with their ground state (16 atoms, 96 k-points, further k-points of its own for the field's response): 21 min on 4 vCPUs (Intel Xeon Platinum 8375C)."]}}